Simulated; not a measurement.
{"formula": "PCl5", "space_group": "C2/m", "property": "Bader charges", "method": {"name": "r²SCAN+rVV10, with Bader's analysis of the density", "program": "our DFT code", "known_error": "In our tests on over 100 crystals, our DFT code's and VASP's mean charges of an element differed by 0.01 e in the median, and by about 0.3 e at most, in perchlorates, where our DFT code's match a calculation with all the electrons."}, "notes": ["Sites are numbered by element in the order of the structure's list, and are given only where an element's atoms differ by 0.05 e or more.", "A Bader charge is not an oxidation state: in a salt it's usually smaller, and in an alloy it also counts how the atoms share the space.", "Our own script averages the atoms' charges, and gives any maximum of the density on a bond between two like atoms of a non-metal or metalloid to those atoms.", "The remaining notes are on the crystal's structure and ground state.", "In a crystal of molecules, the gap in r²SCAN+rVV10 was typically 35 to 45% narrower than by G₀W₀ in our tests."], "structure": {"cell": {"a": 14.754, "b": 8.207, "c": 8.745, "beta": 122.63}, "sites": [["P", "2a", 0, 0, 0], ["P", "4i", 0.2356, 0, 0.7182], ["Cl", "2d", 0, 0.5, 0.5], ["Cl", "4i", 0.1629, 0, 0.0626], ["Cl", "4i", 0.2943, 0, 0.5636], ["Cl", "4i", 0.3561, 0, 0.9722], ["Cl", "8j", 0.0425, 0.1855, 0.2019], ["Cl", "8j", 0.1472, 0.1954, 0.6661]], "relaxed_in": "r²SCAN+rVV10", "starting_structure": "a calculated one from the Materials Project"}, "values": {"mean_charges_e": {"P": 2.63, "Cl": -0.53}, "charges_of_unlike_sites_e": {"P1": 2.15, "P2": 2.88, "Cl1": -0.66, "Cl2": -0.51, "Cl3": -0.53, "Cl4": -0.53, "Cl5": -0.5, "Cl6": -0.52}, "mean_basin_volumes_Å3": {"P": 6.4, "Cl": 28.4}}, "ground_state": {"method": "r²SCAN+rVV10", "program": "our DFT code", "energy_above_hull_meV_per_atom": 0, "magnetic_order": "none"}, "run_times": {"this_property": ["Our DFT code, r²SCAN+rVV10 single point with Bader charges (18 atoms, 100 k-points): 16 s on 16 vCPUs (AMD EPYC)."]}}